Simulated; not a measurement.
{"material": "amorphous Hf₀.₆Ti₀.₄O₂ on 4H-SiC", "family": "amorphous insulators on GaN and silicon carbide", "design": {"channel": "4H-SiC", "host": "Hf", "guest": "Ti", "share": 0.4, "nitrogen": 0}, "what": "one periodic stack of amorphous Hf₀.₆Ti₀.₄O₂ and 4H-SiC(0001), with two interfaces", "formula": "Hf18Ti12C120H24O72Si120", "method": "Quenched from the melt with the learned potential PET-MAD, and partly relaxed in r²SCAN with the channel's inner planes held. The barriers use this stack's line-up, HSE06 edges for the channel, and dielectric-dependent PBE0 edges for the vibrating glass. The channel is two mirrored halves, whose backs are capped with hydrogen and face each other across a gap.", "check_against_measurements": {"summary": "Barriers for holes were compared with 18 photoemission values from three groups, mostly of simple oxides on GaN. A change of insulator within one group's values was 0.63 eV off, against 1.03 eV for predicting no change, but among the metal oxides alone it was hardly better than predicting no change. Barriers for electrons failed the same check (1.6 eV off, no better than no change), and oxynitrides, the interface's own dipole and the other properties are unchecked.", "properties": {"barrier for holes": {"bar": "missed, with an error in a change of 0.63 eV, where 0.5 was allowed and predicting no change gives 1.03", "least_change_taken_as_resolved": "0.65 eV"}}, "failed": {"barrier for electrons": "an error in a change of 1.63 eV, against a bar of 0.50 and 1.60 for predicting no change"}}, "known_limit": "Against 12 measured cases on GaN and SiC, ten of this method's conduction edges were within about 0.8 eV, as often high as low. MgO's was about 3 eV too low, and that of an oxide of Al and Ti 1.5 eV too high. So a change in the barrier for electrons between insulators was no better than predicting none.", "caveats": ["By our own rule, a cell is partly crystallised if its cations' strongest Bragg peak is over half a perfect crystal's. Glassy ones have 0.15 to 0.4 of it, and some lie between.", "The hybrid's gaps of these glasses can miss those of real films by about 2 eV either way. Silica's is 9.9 eV against a measured 8.9 (Afanas'ev and Stesmans, 2000), and MgO's barriers on GaN are 2.3 eV for holes and 0.1 for electrons, against a measured 1.2 and 2.8 (Supardan and colleagues, 2019)."], "against_photoemission": "This very pair wasn't compared. In the check's HfO₂ on 4H-SiC, the insulator's conduction edge over the channel's valence edge is 0.23 eV above one group's measured value, and the barrier for holes is 0.57 eV above one group's measured value. This design may miss by another amount.", "quench_ps": 13.8, "partly_crystallised": false, "strongest_bragg_peak_of_the_cations": 0.325, "barriers_ev": {"electrons": 0.157, "holes": 2.039}, "r2scan_gap_at_one_k_point_ev": 1.771, "largest_force_left_ev_angstrom": 0.085, "structure_from_learned_potential": {"lattice_angstrom": [[9.228, 5.328, 0.0], [-9.228, 5.328, 0.0], [0.0, 0.0, 43.351]], "sites_fractional": [["Si", 0.996, 0.4993, 0.6318], ["Si", 0.167, 0.8339, 0.6328], ["Si", 0.9971, 0.9975, 0.6322], ["Si", 0.1619, 0.3336, 0.6314], ["Si", 0.3291, 0.6636, 0.6324], ["Si", 0.3335, 0.1663, 0.6316], ["Si", 0.4947, 0.4988, 0.6321], ["Si", 0.6631, 0.8297, 0.632], ["Si", 0.5015, 0.0017, 0.6327], ["Si", 0.6665, 0.3344, 0.6317], ["Si", 0.8312, 0.6687, 0.6332], ["Si", 0.8301, 0.1627, 0.6325], ["C", 0.165, 0.6666, 0.6179], ["C", 0.3343, 0.0005, 0.6182], ["C", 0.165, 0.1659, 0.6185], ["C", 0.3296, 0.4989, 0.617], ["C", 0.4973, 0.8326, 0.6186], ["C", 0.4983, 0.3337, 0.6177], ["C", 0.6632, 0.6645, 0.6179], ["C", 0.8305, 0.9965, 0.6177], ["C", 0.6661, 0.1666, 0.6175], ["C", 0.8313, 0.5023, 0.6181], ["C", 0.9999, 0.8329, 0.618], ["C", 0.9952, 0.331, 0.6177], ["Si", 0.1665, 0.6667, 0.5743], ["Si", 0.3337, 0.0001, 0.5742], ["Si", 0.1663, 0.1664, 0.5743], ["Si", 0.3327, 0.5, 0.5739], ["Si", 0.4995, 0.8333, 0.5744], ["Si", 0.4996, 0.3335, 0.5741], ["Si", 0.6661, 0.6663, 0.5742], ["Si", 0.8327, 0.9992, 0.5741], ["Si", 0.6666, 0.1665, 0.5741], ["Si", 0.833, 0.5007, 0.5743], ["Si", 0.9999, 0.833, 0.5744], ["Si", 0.9989, 0.3328, 0.5741], ["C", 0.1667, 0.5, 0.5597], ["C", 0.3333, 0.8333, 0.5597], ["C", 0.1667, 1.0, 0.5597], ["C", 0.3333, 0.3333, 0.5597], ["C", 0.5, 0.6667, 0.5597], ["C", 0.5, 0.1667, 0.5597], ["C", 0.6667, 0.5, 0.5597], ["C", 0.8333, 0.8333, 0.5597], ["C", 0.6667, 1.0, 0.5597], ["C", 0.8333, 0.3333, 0.5597], ["C", 0.0, 0.6667, 0.5597], ["C", 0.0, 0.1667, 0.5597], ["Si", 0.1667, 0.5, 0.516], ["Si", 0.3333, 0.8333, 0.516], ["Si", 0.1667, 1.0, 0.516], ["Si", 0.3333, 0.3333, 0.516], ["Si", 0.5, 0.6667, 0.516], ["Si", 0.5, 0.1667, 0.516], ["Si", 0.6667, 0.5, 0.516], ["Si", 0.8333, 0.8333, 0.516], ["Si", 0.6667, 1.0, 0.516], ["Si", 0.8333, 0.3333, 0.516], ["Si", 0.0, 0.6667, 0.516], ["Si", 0.0, 0.1667, 0.516], ["C", 0.1667, 0.6667, 0.5014], ["C", 0.3333, 0.0, 0.5014], ["C", 0.1667, 0.1667, 0.5014], ["C", 0.3333, 0.5, 0.5014], ["C", 0.5, 0.8333, 0.5014], ["C", 0.5, 0.3333, 0.5014], ["C", 0.6667, 0.6667, 0.5014], ["C", 0.8333, 0.0, 0.5014], ["C", 0.6667, 0.1667, 0.5014], ["C", 0.8333, 0.5, 0.5014], ["C", 0.0, 0.8333, 0.5014], ["C", 0.0, 0.3333, 0.5014], ["Si", 0.1667, 0.6667, 0.4579], ["Si", 0.3333, 0.0, 0.4579], ["Si", 0.1667, 0.1667, 0.4579], ["Si", 0.3333, 0.5, 0.4579], ["Si", 0.5, 0.8333, 0.4579], ["Si", 0.5, 0.3333, 0.4579], ["Si", 0.6667, 0.6667, 0.4579], ["Si", 0.8333, 0.0, 0.4579], ["Si", 0.6667, 0.1667, 0.4579], ["Si", 0.8333, 0.5, 0.4579], ["Si", 0.0, 0.8333, 0.4579], ["Si", 0.0, 0.3333, 0.4579], ["C", 1.0, 0.5, 0.4435], ["C", 0.1667, 0.8333, 0.4435], ["C", 0.0, 0.0, 0.4435], ["C", 0.1667, 0.3333, 0.4435], ["C", 0.3333, 0.6667, 0.4435], ["C", 0.3333, 0.1667, 0.4435], ["C", 0.5, 0.5, 0.4435], ["C", 0.6667, 0.8333, 0.4435], ["C", 0.5, 1.0, 0.4435], ["C", 0.6667, 0.3333, 0.4435], ["C", 0.8333, 0.6667, 0.4435], ["C", 0.8333, 0.1667, 0.4435], ["Si", 1.0, 0.5, 0.3998], ["Si", 0.1667, 0.8333, 0.3998], ["Si", 0.0, 0.0, 0.3998], ["Si", 0.1667, 0.3333, 0.3998], ["Si", 0.3333, 0.6667, 0.3998], ["Si", 0.3333, 0.1667, 0.3998], ["Si", 0.5, 0.5, 0.3998], ["Si", 0.6667, 0.8333, 0.3998], ["Si", 0.5, 1.0, 0.3998], ["Si", 0.6667, 0.3333, 0.3998], ["Si", 0.8333, 0.6667, 0.3998], ["Si", 0.8333, 0.1667, 0.3998], ["C", 0.1667, 0.6667, 0.3853], ["C", 0.3333, 0.0, 0.3853], ["C", 0.1667, 0.1667, 0.3853], ["C", 0.3333, 0.5, 0.3853], ["C", 0.5, 0.8333, 0.3853], ["C", 0.5, 0.3333, 0.3853], ["C", 0.6667, 0.6667, 0.3853], ["C", 0.8333, 0.0, 0.3853], ["C", 0.6667, 0.1667, 0.3853], ["C", 0.8333, 0.5, 0.3853], ["C", 0.0, 0.8333, 0.3853], ["C", 0.0, 0.3333, 0.3853], ["H", 0.1667, 0.6667, 0.3606], ["H", 0.3333, 0.0, 0.3606], ["H", 0.1667, 0.1667, 0.3606], ["H", 0.3333, 0.5, 0.3606], ["H", 0.5, 0.8333, 0.3606], ["H", 0.5, 0.3333, 0.3606], ["H", 0.6667, 0.6667, 0.3606], ["H", 0.8333, 0.0, 0.3606], ["H", 0.6667, 0.1667, 0.3606], ["H", 0.8333, 0.5, 0.3606], ["H", 0.0, 0.8333, 0.3606], ["H", 0.0, 0.3333, 0.3606], ["Si", 0.002, 0.5034, 0.0008], ["Si", 0.1696, 0.8389, 0.9997], ["Si", 0.0034, 0.0031, 0.9989], ["Si", 0.17, 0.3392, 0.9989], ["Si", 0.3341, 0.6719, 0.0004], ["Si", 0.336, 0.1748, 0.9988], ["Si", 0.5021, 0.5023, 0.9994], ["Si", 0.6684, 0.8344, 0.0003], ["Si", 0.5019, 0.0014, 0.0004], ["Si", 0.6688, 0.3374, 0.9993], ["Si", 0.8368, 0.6699, 0.0003], ["Si", 0.8345, 0.1678, 0.9998], ["C", 0.1679, 0.6716, 0.0148], ["C", 0.336, 0.0059, 0.0136], ["C", 0.1686, 0.1719, 0.0137], ["C", 0.3361, 0.5045, 0.0138], ["C", 0.5012, 0.8353, 0.015], ["C", 0.5015, 0.3365, 0.0143], ["C", 0.6678, 0.6675, 0.0143], ["C", 0.8364, 0.0016, 0.0143], ["C", 0.6676, 0.1692, 0.0139], ["C", 0.8353, 0.5021, 0.0148], ["C", 0.0031, 0.8369, 0.0142], ["C", 0.0022, 0.3353, 0.014], ["Si", 0.1667, 0.6678, 0.0582], ["Si", 0.3338, 0.0013, 0.0577], ["Si", 0.1669, 0.1678, 0.0576], ["Si", 0.3339, 0.5007, 0.0577], ["Si", 0.5001, 0.8336, 0.0582], ["Si", 0.5001, 0.3337, 0.0578], ["Si", 0.6666, 0.6665, 0.0579], ["Si", 0.8342, 0.0003, 0.0578], ["Si", 0.6667, 0.1671, 0.0578], ["Si", 0.8335, 0.5002, 0.058], ["Si", 0.0006, 0.8339, 0.0578], ["Si", 0.0004, 0.3333, 0.0578], ["C", 0.1667, 0.5, 0.0725], ["C", 0.3333, 0.8333, 0.0725], ["C", 0.1667, 1.0, 0.0725], ["C", 0.3333, 0.3333, 0.0725], ["C", 0.5, 0.6667, 0.0725], ["C", 0.5, 0.1667, 0.0725], ["C", 0.6667, 0.5, 0.0725], ["C", 0.8333, 0.8333, 0.0725], ["C", 0.6667, 1.0, 0.0725], ["C", 0.8333, 0.3333, 0.0725], ["C", 0.0, 0.6667, 0.0725], ["C", 0.0, 0.1667, 0.0725], ["Si", 0.1667, 0.5, 0.1162], ["Si", 0.3333, 0.8333, 0.1162], ["Si", 0.1667, 1.0, 0.1162], ["Si", 0.3333, 0.3333, 0.1162], ["Si", 0.5, 0.6667, 0.1162], ["Si", 0.5, 0.1667, 0.1162], ["Si", 0.6667, 0.5, 0.1162], ["Si", 0.8333, 0.8333, 0.1162], ["Si", 0.6667, 1.0, 0.1162], ["Si", 0.8333, 0.3333, 0.1162], ["Si", 0.0, 0.6667, 0.1162], ["Si", 0.0, 0.1667, 0.1162], ["C", 0.1667, 0.6667, 0.1307], ["C", 0.3333, 0.0, 0.1307], ["C", 0.1667, 0.1667, 0.1307], ["C", 0.3333, 0.5, 0.1307], ["C", 0.5, 0.8333, 0.1307], ["C", 0.5, 0.3333, 0.1307], ["C", 0.6667, 0.6667, 0.1307], ["C", 0.8333, 0.0, 0.1307], ["C", 0.6667, 0.1667, 0.1307], ["C", 0.8333, 0.5, 0.1307], ["C", 0.0, 0.8333, 0.1307], ["C", 0.0, 0.3333, 0.1307], ["Si", 0.1667, 0.6667, 0.1743], ["Si", 0.3333, 0.0, 0.1743], ["Si", 0.1667, 0.1667, 0.1743], ["Si", 0.3333, 0.5, 0.1743], ["Si", 0.5, 0.8333, 0.1743], ["Si", 0.5, 0.3333, 0.1743], ["Si", 0.6667, 0.6667, 0.1743], ["Si", 0.8333, 0.0, 0.1743], ["Si", 0.6667, 0.1667, 0.1743], ["Si", 0.8333, 0.5, 0.1743], ["Si", 0.0, 0.8333, 0.1743], ["Si", 0.0, 0.3333, 0.1743], ["C", 1.0, 0.5, 0.1886], ["C", 0.1667, 0.8333, 0.1886], ["C", 0.0, 0.0, 0.1886], ["C", 0.1667, 0.3333, 0.1886], ["C", 0.3333, 0.6667, 0.1886], ["C", 0.3333, 0.1667, 0.1886], ["C", 0.5, 0.5, 0.1886], ["C", 0.6667, 0.8333, 0.1886], ["C", 0.5, 1.0, 0.1886], ["C", 0.6667, 0.3333, 0.1886], ["C", 0.8333, 0.6667, 0.1886], ["C", 0.8333, 0.1667, 0.1886], ["Si", 1.0, 0.5, 0.2323], ["Si", 0.1667, 0.8333, 0.2323], ["Si", 0.0, 0.0, 0.2323], ["Si", 0.1667, 0.3333, 0.2323], ["Si", 0.3333, 0.6667, 0.2323], ["Si", 0.3333, 0.1667, 0.2323], ["Si", 0.5, 0.5, 0.2323], ["Si", 0.6667, 0.8333, 0.2323], ["Si", 0.5, 1.0, 0.2323], ["Si", 0.6667, 0.3333, 0.2323], ["Si", 0.8333, 0.6667, 0.2323], ["Si", 0.8333, 0.1667, 0.2323], ["C", 0.1667, 0.6667, 0.2469], ["C", 0.3333, 0.0, 0.2469], ["C", 0.1667, 0.1667, 0.2469], ["C", 0.3333, 0.5, 0.2469], ["C", 0.5, 0.8333, 0.2469], ["C", 0.5, 0.3333, 0.2469], ["C", 0.6667, 0.6667, 0.2469], ["C", 0.8333, 0.0, 0.2469], ["C", 0.6667, 0.1667, 0.2469], ["C", 0.8333, 0.5, 0.2469], ["C", 0.0, 0.8333, 0.2469], ["C", 0.0, 0.3333, 0.2469], ["H", 0.1667, 0.6667, 0.2716], ["H", 0.3333, 0.0, 0.2716], ["H", 0.1667, 0.1667, 0.2716], ["H", 0.3333, 0.5, 0.2716], ["H", 0.5, 0.8333, 0.2716], ["H", 0.5, 0.3333, 0.2716], ["H", 0.6667, 0.6667, 0.2716], ["H", 0.8333, 0.0, 0.2716], ["H", 0.6667, 0.1667, 0.2716], ["H", 0.8333, 0.5, 0.2716], ["H", 0.0, 0.8333, 0.2716], ["H", 0.0, 0.3333, 0.2716], ["O", 0.7966, 0.4628, 0.9036], ["O", 0.5033, 0.4933, 0.9608], ["O", 0.6124, 0.9714, 0.8414], ["O", 0.3762, 0.0306, 0.7317], ["Ti", 0.8788, 0.8441, 0.6974], ["O", 0.3372, 0.9863, 0.9104], ["O", 0.665, 0.8385, 0.9631], ["Hf", 0.3152, 0.4832, 0.8203], ["O", 0.2147, 0.0316, 0.8428], ["O", 0.787, 0.9161, 0.7256], ["Ti", 0.137, 0.4913, 0.9356], ["O", 0.5132, 0.0133, 0.6714], ["O", 0.0319, 0.8578, 0.7908], ["O", 0.1596, 0.3369, 0.6693], ["O", 0.0172, 0.719, 0.8391], ["O", 0.7802, 0.8643, 0.7944], ["O", 0.9495, 0.0561, 0.8496], ["Hf", 0.293, 0.3044, 0.6984], ["O", 0.485, 0.851, 0.9088], ["O", 0.7639, 0.7661, 0.8485], ["O", 0.8723, 0.3723, 0.8485], ["Ti", 0.6142, 0.5883, 0.8697], ["O", 0.6809, 0.1465, 0.9023], ["O", 0.5642, 0.3032, 0.78], ["O", 0.5146, 0.4402, 0.9029], ["O", 0.8622, 0.5211, 0.7994], ["O", 0.6587, 0.3274, 0.669], ["O", 0.3181, 0.6784, 0.9626], ["O", 0.202, 0.6724, 0.9111], ["O", 0.4544, 0.6736, 0.7945], ["Hf", 0.8383, 0.7054, 0.8104], ["O", 0.1662, 0.1907, 0.7306], ["O", 0.7207, 0.1899, 0.7986], ["O", 0.5535, 0.2051, 0.8533], ["O", 0.1797, 0.8451, 0.6702], ["Hf", 0.1925, 0.8593, 0.7151], ["O", 0.2513, 0.3034, 0.8436], ["O", 0.3479, 0.3921, 0.7789], ["O", 0.8297, 0.6892, 0.6707], ["Ti", 0.4761, 0.6459, 0.6989], ["Ti", 0.3263, 0.6644, 0.8809], ["O", 0.1358, 0.4446, 0.7972], ["Ti", 0.5191, 0.4346, 0.7604], ["O", 0.1887, 0.8592, 0.961], ["O", 0.5914, 0.9399, 0.7771], ["O", 0.4784, 0.3282, 0.7223], ["O", 0.6539, 0.8215, 0.6706], ["O", 0.6638, 0.6007, 0.7797], ["Hf", 0.6893, 0.3375, 0.8215], ["O", 0.2135, 0.7265, 0.8034], ["O", 0.8058, 0.9809, 0.9042], ["O", 0.016, 0.5045, 0.9632], ["Hf", 0.6943, 0.5175, 0.9349], ["O", 0.0489, 0.9454, 0.8939], ["O", 0.74, 0.6934, 0.9028], ["O", 0.0225, 0.0035, 0.9616], ["O", 0.3842, 0.9908, 0.7988], ["Hf", 0.5446, 0.1031, 0.7683], ["O", 0.823, 0.1567, 0.9625], ["Ti", 0.8621, 0.8793, 0.8834], ["O", 0.8163, 0.1383, 0.6698], ["O", 0.4771, 0.4982, 0.6699], ["Hf", 0.6848, 0.9966, 0.9358], ["O", 0.1724, 0.6778, 0.726], ["O", 0.3256, 0.6514, 0.6704], ["O", 0.1868, 0.363, 0.9604], ["Hf", 0.8051, 0.0456, 0.8142], ["Hf", 0.6271, 0.7722, 0.7614], ["O", 0.6695, 0.3533, 0.9622], ["Ti", 0.3375, 0.8392, 0.9358], ["O", 0.3424, 0.1712, 0.6706], ["Hf", 0.5003, 0.0281, 0.8757], ["Hf", 0.1764, 0.0227, 0.9324], ["Ti", 0.835, 0.3308, 0.8909], ["Hf", 0.5202, 0.1868, 0.6983], ["O", 0.9965, 0.498, 0.669], ["O", 0.2307, 0.2081, 0.9056], ["O", 0.6544, 0.1466, 0.7255], ["Ti", 0.1468, 0.1313, 0.8623], ["O", 0.5809, 0.6106, 0.7286], ["O", 0.4988, 0.9831, 0.962], ["O", 0.8346, 0.6668, 0.963], ["O", 0.3085, 0.5087, 0.9112], ["O", 0.6552, 0.5017, 0.8388], ["Hf", 0.1128, 0.2986, 0.7612], ["Ti", 0.3513, 0.3792, 0.9279], ["O", 0.9602, 0.1531, 0.7851], ["O", 0.5104, 0.8072, 0.7213], ["Hf", 0.0408, 0.5477, 0.8216], ["O", 0.0011, 0.8362, 0.7234], ["O", 0.4614, 0.6165, 0.8577], ["Ti", 0.1676, 0.8765, 0.8163], ["O", 0.0171, 0.3584, 0.7314], ["O", 0.3488, 0.8267, 0.857], ["O", 0.9893, 0.9891, 0.6703], ["Hf", 0.4364, 0.8387, 0.8129], ["O", 0.3288, 0.1863, 0.9606], ["Hf", 0.1302, 0.5074, 0.7012], ["O", 0.1969, 0.5447, 0.8523], ["O", 0.0041, 0.3683, 0.9083], ["O", 0.3095, 0.49, 0.718], ["Hf", 0.6817, 0.9978, 0.7007]]}, "structure_after_r2scan": {"lattice_angstrom": [[9.228, 5.328, 0.0], [-9.228, 5.328, 0.0], [0.0, 0.0, 43.351]], "sites_fractional": [["Si", 0.9961, 0.4979, 0.6319], ["Si", 0.1671, 0.8321, 0.6326], ["Si", 0.9973, 0.9963, 0.6322], ["Si", 0.1619, 0.332, 0.6314], ["Si", 0.3288, 0.6618, 0.6325], ["Si", 0.3336, 0.1645, 0.6316], ["Si", 0.4949, 0.497, 0.632], ["Si", 0.6619, 0.8279, 0.6317], ["Si", 0.501, 0.9996, 0.6325], ["Si", 0.6667, 0.3329, 0.6317], ["Si", 0.8312, 0.6677, 0.6332], ["Si", 0.83, 0.1612, 0.6325], ["C", 0.1648, 0.665, 0.618], ["C", 0.334, 0.9989, 0.6181], ["C", 0.1653, 0.1647, 0.6186], ["C", 0.3297, 0.4974, 0.6171], ["C", 0.4966, 0.8309, 0.6184], ["C", 0.4985, 0.3323, 0.6177], ["C", 0.6631, 0.6631, 0.6179], ["C", 0.8306, 0.9952, 0.6177], ["C", 0.6661, 0.1654, 0.6175], ["C", 0.8314, 0.5011, 0.6183], ["C", 1.0, 0.8318, 0.6181], ["C", 0.9953, 0.3298, 0.6177], ["Si", 0.1665, 0.6664, 0.5743], ["Si", 0.3337, 0.9998, 0.5742], ["Si", 0.1664, 0.1662, 0.5743], ["Si", 0.3326, 0.4997, 0.5739], ["Si", 0.4991, 0.8329, 0.5744], ["Si", 0.4997, 0.3333, 0.5741], ["Si", 0.6661, 0.6658, 0.5742], ["Si", 0.8327, 0.9989, 0.5742], ["Si", 0.6666, 0.1663, 0.5742], ["Si", 0.833, 0.5006, 0.5744], ["Si", 0.9999, 0.8327, 0.5744], ["Si", 0.9989, 0.3325, 0.5742], ["C", 0.1667, 0.5, 0.5597], ["C", 0.3333, 0.8333, 0.5597], ["C", 0.1667, 1.0, 0.5597], ["C", 0.3333, 0.3333, 0.5597], ["C", 0.5, 0.6667, 0.5597], ["C", 0.5, 0.1667, 0.5597], ["C", 0.6667, 0.5, 0.5597], ["C", 0.8333, 0.8333, 0.5597], ["C", 0.6667, 1.0, 0.5597], ["C", 0.8333, 0.3333, 0.5597], ["C", 0.0, 0.6667, 0.5597], ["C", 0.0, 0.1667, 0.5597], ["Si", 0.1667, 0.5, 0.516], ["Si", 0.3333, 0.8333, 0.516], ["Si", 0.1667, 1.0, 0.516], ["Si", 0.3333, 0.3333, 0.516], ["Si", 0.5, 0.6667, 0.516], ["Si", 0.5, 0.1667, 0.516], ["Si", 0.6667, 0.5, 0.516], ["Si", 0.8333, 0.8333, 0.516], ["Si", 0.6667, 1.0, 0.516], ["Si", 0.8333, 0.3333, 0.516], ["Si", 0.0, 0.6667, 0.516], ["Si", 0.0, 0.1667, 0.516], ["C", 0.1667, 0.6667, 0.5014], ["C", 0.3333, 0.0, 0.5014], ["C", 0.1667, 0.1667, 0.5014], ["C", 0.3333, 0.5, 0.5014], ["C", 0.5, 0.8333, 0.5014], ["C", 0.5, 0.3333, 0.5014], ["C", 0.6667, 0.6667, 0.5014], ["C", 0.8333, 0.0, 0.5014], ["C", 0.6667, 0.1667, 0.5014], ["C", 0.8333, 0.5, 0.5014], ["C", 0.0, 0.8333, 0.5014], ["C", 0.0, 0.3333, 0.5014], ["Si", 0.1667, 0.6667, 0.4579], ["Si", 0.3333, 0.0, 0.4579], ["Si", 0.1667, 0.1667, 0.4579], ["Si", 0.3333, 0.5, 0.4579], ["Si", 0.5, 0.8333, 0.4579], ["Si", 0.5, 0.3333, 0.4579], ["Si", 0.6667, 0.6667, 0.4579], ["Si", 0.8333, 0.0, 0.4579], ["Si", 0.6667, 0.1667, 0.4579], ["Si", 0.8333, 0.5, 0.4579], ["Si", 0.0, 0.8333, 0.4579], ["Si", 0.0, 0.3333, 0.4579], ["C", 1.0, 0.5, 0.4435], ["C", 0.1667, 0.8333, 0.4435], ["C", 0.0, 0.0, 0.4435], ["C", 0.1667, 0.3333, 0.4435], ["C", 0.3333, 0.6667, 0.4435], ["C", 0.3333, 0.1667, 0.4435], ["C", 0.5, 0.5, 0.4435], ["C", 0.6667, 0.8333, 0.4435], ["C", 0.5, 1.0, 0.4435], ["C", 0.6667, 0.3333, 0.4435], ["C", 0.8333, 0.6667, 0.4435], ["C", 0.8333, 0.1667, 0.4435], ["Si", 1.0, 0.5, 0.3998], ["Si", 0.1667, 0.8333, 0.3998], ["Si", 0.0, 0.0, 0.3998], ["Si", 0.1667, 0.3333, 0.3998], ["Si", 0.3333, 0.6667, 0.3998], ["Si", 0.3333, 0.1667, 0.3998], ["Si", 0.5, 0.5, 0.3998], ["Si", 0.6667, 0.8333, 0.3998], ["Si", 0.5, 1.0, 0.3998], ["Si", 0.6667, 0.3333, 0.3998], ["Si", 0.8333, 0.6667, 0.3998], ["Si", 0.8333, 0.1667, 0.3998], ["C", 0.1667, 0.6667, 0.3853], ["C", 0.3333, 0.0, 0.3853], ["C", 0.1667, 0.1667, 0.3853], ["C", 0.3333, 0.5, 0.3853], ["C", 0.5, 0.8333, 0.3853], ["C", 0.5, 0.3333, 0.3853], ["C", 0.6667, 0.6667, 0.3853], ["C", 0.8333, 0.0, 0.3853], ["C", 0.6667, 0.1667, 0.3853], ["C", 0.8333, 0.5, 0.3853], ["C", 0.0, 0.8333, 0.3853], ["C", 0.0, 0.3333, 0.3853], ["H", 0.1667, 0.6667, 0.3606], ["H", 0.3333, 0.0, 0.3606], ["H", 0.1667, 0.1667, 0.3606], ["H", 0.3333, 0.5, 0.3606], ["H", 0.5, 0.8333, 0.3606], ["H", 0.5, 0.3333, 0.3606], ["H", 0.6667, 0.6667, 0.3606], ["H", 0.8333, 0.0, 0.3606], ["H", 0.6667, 0.1667, 0.3606], ["H", 0.8333, 0.5, 0.3606], ["H", 0.0, 0.8333, 0.3606], ["H", 0.0, 0.3333, 0.3606], ["Si", 0.0015, 0.5015, 0.001], ["Si", 0.1693, 0.8367, 1.0], ["Si", 0.0033, 0.0012, 0.9991], ["Si", 0.1695, 0.3373, 0.9993], ["Si", 0.3336, 0.6696, 0.0006], ["Si", 0.3357, 0.1732, 0.9989], ["Si", 0.5019, 0.5005, 0.9996], ["Si", 0.6682, 0.8327, 0.0005], ["Si", 0.5017, 0.9994, 0.0004], ["Si", 0.6685, 0.3356, 0.9997], ["Si", 0.8363, 0.6681, 0.0004], ["Si", 0.8341, 0.1659, 0.9999], ["C", 0.1675, 0.6699, 0.0148], ["C", 0.336, 0.0045, 0.0134], ["C", 0.1684, 0.1702, 0.0137], ["C", 0.3359, 0.5028, 0.0138], ["C", 0.501, 0.8337, 0.015], ["C", 0.5012, 0.3348, 0.0144], ["C", 0.6678, 0.6662, 0.0144], ["C", 0.8364, 0.0002, 0.0142], ["C", 0.6674, 0.1676, 0.0139], ["C", 0.8353, 0.5008, 0.0148], ["C", 0.0028, 0.8351, 0.0142], ["C", 0.0016, 0.3336, 0.014], ["Si", 0.1665, 0.6675, 0.0582], ["Si", 0.3339, 0.0011, 0.0577], ["Si", 0.1668, 0.1675, 0.0576], ["Si", 0.334, 0.5004, 0.0578], ["Si", 0.5, 0.8332, 0.0582], ["Si", 0.4999, 0.3333, 0.0579], ["Si", 0.6665, 0.6662, 0.0579], ["Si", 0.8342, 1.0, 0.0578], ["Si", 0.6665, 0.1667, 0.0578], ["Si", 0.8336, 0.4999, 0.0581], ["Si", 0.0005, 0.8335, 0.0579], ["Si", 0.0002, 0.3328, 0.0578], ["C", 0.1667, 0.5, 0.0725], ["C", 0.3333, 0.8333, 0.0725], ["C", 0.1667, 1.0, 0.0725], ["C", 0.3333, 0.3333, 0.0725], ["C", 0.5, 0.6667, 0.0725], ["C", 0.5, 0.1667, 0.0725], ["C", 0.6667, 0.5, 0.0725], ["C", 0.8333, 0.8333, 0.0725], ["C", 0.6667, 1.0, 0.0725], ["C", 0.8333, 0.3333, 0.0725], ["C", 0.0, 0.6667, 0.0725], ["C", 0.0, 0.1667, 0.0725], ["Si", 0.1667, 0.5, 0.1162], ["Si", 0.3333, 0.8333, 0.1162], ["Si", 0.1667, 1.0, 0.1162], ["Si", 0.3333, 0.3333, 0.1162], ["Si", 0.5, 0.6667, 0.1162], ["Si", 0.5, 0.1667, 0.1162], ["Si", 0.6667, 0.5, 0.1162], ["Si", 0.8333, 0.8333, 0.1162], ["Si", 0.6667, 1.0, 0.1162], ["Si", 0.8333, 0.3333, 0.1162], ["Si", 0.0, 0.6667, 0.1162], ["Si", 0.0, 0.1667, 0.1162], ["C", 0.1667, 0.6667, 0.1307], ["C", 0.3333, 0.0, 0.1307], ["C", 0.1667, 0.1667, 0.1307], ["C", 0.3333, 0.5, 0.1307], ["C", 0.5, 0.8333, 0.1307], ["C", 0.5, 0.3333, 0.1307], ["C", 0.6667, 0.6667, 0.1307], ["C", 0.8333, 0.0, 0.1307], ["C", 0.6667, 0.1667, 0.1307], ["C", 0.8333, 0.5, 0.1307], ["C", 0.0, 0.8333, 0.1307], ["C", 0.0, 0.3333, 0.1307], ["Si", 0.1667, 0.6667, 0.1743], ["Si", 0.3333, 0.0, 0.1743], ["Si", 0.1667, 0.1667, 0.1743], ["Si", 0.3333, 0.5, 0.1743], ["Si", 0.5, 0.8333, 0.1743], ["Si", 0.5, 0.3333, 0.1743], ["Si", 0.6667, 0.6667, 0.1743], ["Si", 0.8333, 0.0, 0.1743], ["Si", 0.6667, 0.1667, 0.1743], ["Si", 0.8333, 0.5, 0.1743], ["Si", 0.0, 0.8333, 0.1743], ["Si", 0.0, 0.3333, 0.1743], ["C", 1.0, 0.5, 0.1886], ["C", 0.1667, 0.8333, 0.1886], ["C", 0.0, 0.0, 0.1886], ["C", 0.1667, 0.3333, 0.1886], ["C", 0.3333, 0.6667, 0.1886], ["C", 0.3333, 0.1667, 0.1886], ["C", 0.5, 0.5, 0.1886], ["C", 0.6667, 0.8333, 0.1886], ["C", 0.5, 1.0, 0.1886], ["C", 0.6667, 0.3333, 0.1886], ["C", 0.8333, 0.6667, 0.1886], ["C", 0.8333, 0.1667, 0.1886], ["Si", 1.0, 0.5, 0.2323], ["Si", 0.1667, 0.8333, 0.2323], ["Si", 0.0, 0.0, 0.2323], ["Si", 0.1667, 0.3333, 0.2323], ["Si", 0.3333, 0.6667, 0.2323], ["Si", 0.3333, 0.1667, 0.2323], ["Si", 0.5, 0.5, 0.2323], ["Si", 0.6667, 0.8333, 0.2323], ["Si", 0.5, 1.0, 0.2323], ["Si", 0.6667, 0.3333, 0.2323], ["Si", 0.8333, 0.6667, 0.2323], ["Si", 0.8333, 0.1667, 0.2323], ["C", 0.1667, 0.6667, 0.2469], ["C", 0.3333, 0.0, 0.2469], ["C", 0.1667, 0.1667, 0.2469], ["C", 0.3333, 0.5, 0.2469], ["C", 0.5, 0.8333, 0.2469], ["C", 0.5, 0.3333, 0.2469], ["C", 0.6667, 0.6667, 0.2469], ["C", 0.8333, 0.0, 0.2469], ["C", 0.6667, 0.1667, 0.2469], ["C", 0.8333, 0.5, 0.2469], ["C", 0.0, 0.8333, 0.2469], ["C", 0.0, 0.3333, 0.2469], ["H", 0.1667, 0.6667, 0.2716], ["H", 0.3333, 0.0, 0.2716], ["H", 0.1667, 0.1667, 0.2716], ["H", 0.3333, 0.5, 0.2716], ["H", 0.5, 0.8333, 0.2716], ["H", 0.5, 0.3333, 0.2716], ["H", 0.6667, 0.6667, 0.2716], ["H", 0.8333, 0.0, 0.2716], ["H", 0.6667, 0.1667, 0.2716], ["H", 0.8333, 0.5, 0.2716], ["H", 0.0, 0.8333, 0.2716], ["H", 0.0, 0.3333, 0.2716], ["O", 0.7966, 0.4577, 0.9039], ["O", 0.5031, 0.49, 0.961], ["O", 0.6141, 0.963, 0.8418], ["O", 0.3788, 0.0228, 0.7315], ["Ti", 0.8871, 0.8435, 0.6976], ["O", 0.337, 0.9798, 0.9104], ["O", 0.6652, 0.835, 0.9632], ["Hf", 0.3166, 0.4734, 0.8206], ["O", 0.2189, 0.0195, 0.8442], ["O", 0.7884, 0.9083, 0.7249], ["Ti", 0.1365, 0.4869, 0.9361], ["O", 0.5127, 0.009, 0.6713], ["O", 0.0336, 0.8489, 0.7916], ["O", 0.1591, 0.3333, 0.6694], ["O", 0.0174, 0.7086, 0.8395], ["O", 0.7827, 0.854, 0.7943], ["O", 0.9527, 0.0463, 0.8493], ["Hf", 0.2947, 0.3018, 0.6981], ["O", 0.4858, 0.8448, 0.9091], ["O", 0.7647, 0.756, 0.8486], ["O", 0.8735, 0.3653, 0.849], ["Ti", 0.6155, 0.5793, 0.8698], ["O", 0.68, 0.1403, 0.9026], ["O", 0.5663, 0.2931, 0.7802], ["O", 0.5146, 0.4326, 0.9034], ["O", 0.8646, 0.5118, 0.7995], ["O", 0.659, 0.3246, 0.6691], ["O", 0.3175, 0.6742, 0.9628], ["O", 0.2025, 0.6661, 0.9111], ["O", 0.4573, 0.6654, 0.7951], ["Hf", 0.8396, 0.6948, 0.8106], ["O", 0.1688, 0.1863, 0.7303], ["O", 0.7223, 0.1804, 0.799], ["O", 0.5547, 0.1968, 0.8532], ["O", 0.1802, 0.8416, 0.6701], ["Hf", 0.1969, 0.8527, 0.7148], ["O", 0.2517, 0.2912, 0.8428], ["O", 0.3507, 0.3838, 0.7791], ["O", 0.8305, 0.6883, 0.6709], ["Ti", 0.4769, 0.6434, 0.6986], ["Ti", 0.3272, 0.6562, 0.8814], ["O", 0.1374, 0.4352, 0.7974], ["Ti", 0.5206, 0.4249, 0.7604], ["O", 0.1888, 0.8549, 0.9611], ["O", 0.5961, 0.9322, 0.7777], ["O", 0.4778, 0.3208, 0.7224], ["O", 0.6489, 0.8181, 0.6702], ["O", 0.6677, 0.5918, 0.7792], ["Hf", 0.6913, 0.3282, 0.8215], ["O", 0.2151, 0.717, 0.8042], ["O", 0.8046, 0.9743, 0.9041], ["O", 0.0155, 0.5012, 0.9633], ["Hf", 0.6939, 0.5124, 0.9356], ["O", 0.0472, 0.9368, 0.8946], ["O", 0.7392, 0.6864, 0.9031], ["O", 0.0235, 0.0005, 0.9617], ["O", 0.3866, 0.9808, 0.7983], ["Hf", 0.5473, 0.0945, 0.768], ["O", 0.8225, 0.1533, 0.9625], ["Ti", 0.8611, 0.8713, 0.8838], ["O", 0.8166, 0.1363, 0.6698], ["O", 0.4779, 0.495, 0.6699], ["Hf", 0.6853, 0.9923, 0.9362], ["O", 0.1732, 0.6701, 0.7259], ["O", 0.3252, 0.6483, 0.6706], ["O", 0.1852, 0.3588, 0.9606], ["Hf", 0.8057, 0.0352, 0.814], ["Hf", 0.6276, 0.7632, 0.7616], ["O", 0.669, 0.3493, 0.9624], ["Ti", 0.338, 0.8336, 0.9361], ["O", 0.3433, 0.1681, 0.6705], ["Hf", 0.5001, 0.0208, 0.8761], ["Hf", 0.1761, 0.017, 0.9329], ["Ti", 0.8339, 0.3247, 0.8914], ["Hf", 0.5225, 0.1823, 0.6979], ["O", 0.9966, 0.4959, 0.6691], ["O", 0.2308, 0.201, 0.9053], ["O", 0.655, 0.1402, 0.7253], ["Ti", 0.1485, 0.121, 0.8625], ["O", 0.5742, 0.6005, 0.7292], ["O", 0.499, 0.9797, 0.962], ["O", 0.8337, 0.6634, 0.9631], ["O", 0.3083, 0.5015, 0.9116], ["O", 0.6565, 0.4926, 0.8388], ["Hf", 0.113, 0.2913, 0.7609], ["Ti", 0.3507, 0.3714, 0.9285], ["O", 0.96, 0.1443, 0.7848], ["O", 0.5125, 0.8035, 0.7218], ["Hf", 0.0423, 0.5372, 0.8219], ["O", 0.0087, 0.8353, 0.7237], ["O", 0.4621, 0.6062, 0.8581], ["Ti", 0.1691, 0.8657, 0.8169], ["O", 0.0161, 0.3511, 0.7317], ["O", 0.351, 0.8182, 0.8572], ["O", 0.9918, 0.9896, 0.6704], ["Hf", 0.4391, 0.8313, 0.8132], ["O", 0.3284, 0.1845, 0.9604], ["Hf", 0.1281, 0.499, 0.701], ["O", 0.1986, 0.5356, 0.8525], ["O", 0.0033, 0.3626, 0.9087], ["O", 0.3085, 0.4855, 0.7177], ["Hf", 0.684, 0.9931, 0.7001]]}, "definitions": "The barrier for holes is the channel's valence edge less the insulator's, and that for electrons is the insulator's conduction edge less the channel's. By our own rule, the glass's valence edge passes over one filled level for every 20 anions, which in oxides usually puts it 0.2 to 0.7 eV under the highest, and with nitrogen can put it further. Its conduction edge passes over up to as many empty levels that are spread over fewer than ten atoms.", "run_times": ["r²SCAN and HSE06 on the channel's crystal (8 atoms): 8 s on 16 vCPUs (Intel Xeon).", "melt, quench and vibrations of the glass with PET-MAD, 6 runs (105 atoms): 1,919 to 3,175 s each on 4 vCPUs (AMD EPYC).", "r²SCAN relaxation of the glass in the DFT code, 6 runs (105 atoms): 136 to 359 s each on 16 vCPUs (AMD EPYC).", "levels of the glass in the DFT code, once with HSE06 and twice with dielectric-dependent PBE0, 6 runs (105 atoms): 445 to 846 s each on 16 vCPUs (AMD EPYC, Intel Xeon).", "melt and quench of the insulator on the channel with PET-MAD, 10 runs (270 atoms): 903 to 2,953 s each on 16 vCPUs (AMD EPYC, Intel Xeon).", "r²SCAN relaxation of the stack in the DFT code, 10 runs (366 atoms): 216 to 554 s each on 16 vCPUs (AMD EPYC, Intel Xeon)."]}